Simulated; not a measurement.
{"formula": "Al2Sn(BO3)2F2", "space_group": "I4_1/amd", "property": "point defect", "of": {"defect": "Sb on Sn's site"}, "method": {"name": "HSE06 supercell at one k-point, with the atoms held where r²SCAN left them after a search in PBEsol, and corrected for its size", "program": "VASP 6.6.1, with our DFT code for the band gap and the permittivities, and pydefect 0.10.1 for the correction"}, "notes": ["Charges from +1 to −3 were calculated, in a supercell of 52 atoms whose images lie 9.8 Å apart. There, at one mean-value k-point, away from Γ, VASP relaxed 18 defect structures with PBEsol, and then, with r²SCAN, the best at each charge that the defect held. A relaxation stops, often at its first step in the second functional, once it is predicted to gain under 4 meV more in the first or 8 meV in the second, and that gain is counted. One that runs out of steps may have up to 50 meV left. The size correction (after Kumagai and Oba) uses a static permittivity of 4.4 to 6.1 by axis.", "The remaining notes are on the crystal's structure and ground state.", "The gap in r²SCAN is typically 20 to 30% too narrow, by our tests."], "caution": "Some of these results are doubtful; see the notes after them.", "structure": {"origin_choice": 2, "cell": {"a": 11.868, "c": 10.301}, "sites": [["Al", "16f", 0.1229, 0, 0], ["Sn", "8e", 0, 0.25, 0.1565], ["B", "16h", 0, 0.0851, 0.7761], ["O", "16h", 0, 0.0138, 0.8801], ["O", "32i", 0.0957, 0.1276, 0.72], ["F", "16g", 0.2294, 0.4794, 0.875]], "relaxed_in": "r²SCAN", "starting_structure": "a measured one from the Crystallography Open Database"}, "values": {"host_band_gap_eV": 5.33, "stable_charges": [1, 0, -1, -2, -3], "further_charges_may_be_stable": true, "transition_levels": [{"charges": "+1/0", "above_valence_band_eV": 3.46, "below_conduction_band_eV": 1.87}, {"charges": "0/-1", "above_valence_band_eV": 3.85, "below_conduction_band_eV": 1.48}, {"charges": "-1/-2", "above_valence_band_eV": 4.33, "below_conduction_band_eV": 1.0}, {"charges": "-2/-3", "above_valence_band_eV": 4.97, "below_conduction_band_eV": 0.36}]}, "ground_state": {"method": "r²SCAN", "program": "our DFT code", "energy_above_hull_meV_per_atom": 0, "magnetic_order": "none"}, "notes_on_the_results": {"notes": ["VASP then ran HSE06 on five of the defect's structures and on the perfect cell, with the atoms held. Those are the states that were stable in r²SCAN or might become so, and the hybrid hasn't tested any other charge. The valence-band top is the perfect cell's highest level, moved by r²SCAN's step from its k-point to the true top, and the gap of 5.3 eV is HSE06's by our DFT code. These values leave out spin–orbit coupling, which narrows the ground state's gap by 0.02 eV.", "As the Fermi level rises through the gap, the defect's charge goes from +1 to 0, then −1, then −2, then −3. (+1/0) lies 3.46 eV above the valence-band top and 1.87 eV below the conduction-band bottom. (0/−1) lies 3.85 eV above the valence-band top and 1.48 eV below the conduction-band bottom. (−1/−2) lies 4.33 eV above the valence-band top and 1.00 eV below the conduction-band bottom. (−2/−3) lies 4.97 eV above the valence-band top and 0.36 eV below the conduction-band bottom.", "Counting from the valence-band top, the study from r²SCAN's energies, in the same gap, has (+1/0) at 3.43 eV; (0/−1) at 3.78 eV; (−1/−2) at 4.40 eV; (−2/−3) at 4.90 eV.", "At a charge of +1, it has 4 O at 2.12 Å and 2 B at 2.62 Å, where Sn had 4 O at 2.26 Å and 2 B at 2.71 Å. At a charge of 0, with one unpaired electron and 74% of the atoms' spin on one Sb, it has 2 O at 2.11 Å and 2 B at 2.83 Å, where Sn had 4 O at 2.26 Å and 2 B at 2.71 Å (of which 2 O are now 2.63 Å away), and lies 0.4 Å off the site. At a charge of −1, with two unpaired electrons and 83% of the atoms' spin on one Sb, it has 2 O at 2.35 Å and 1 B at 2.81 Å, where Sn had 4 O at 2.26 Å and 2 B at 2.71 Å (of which 1 B is now 3.48 Å away and 2 O are now 3.06 Å away), and lies 0.8 Å off the site. At a charge of −2, with one unpaired electron and 91% of the atoms' spin on one Sb, it has 1 Sn at 2.71 Å, where Sn had 4 O at 2.26 Å and 2 B at 2.71 Å (of which 2 B are now 4.12 Å away and 4 O are now 3.68 to 3.72 Å away), and lies 1.8 Å off the site. At a charge of −3, it has 1 Sn at 2.54 Å, where Sn had 4 O at 2.26 Å and 2 B at 2.71 Å (of which 2 B are now 4.15 Å away and 4 O are now 3.73 Å away), and lies 1.8 Å off the site.", "At a charge of +1, HSE06 leaves a force of 0.7 eV/Å, net of any in the perfect cell, on an atom, so that state might gain up to some tenths of an eV by relaxing.", "No charge more positive than +1 was calculated, so this Sb was never pentavalent, and a level may be missing low in the gap. Each charge's spin was chosen at a k-point that splits degenerate levels, and in PBEsol unless another came close there, so a higher one may be the true one. Only the nearest neighbours are listed, so longer bonds may be left out.", "In the study in r²SCAN, the last electron at a charge of −2 and −3 is bound hardly more deeply, if at all, than one that traps itself in the perfect crystal, which gains 0.88 eV with its self-interaction avoided. So it may belong or pass to the host, and those charges may not be stable. HSE06 often makes so wide a gap too narrow, by a few tenths of an eV or, in the widest, by over 2 eV, so levels may lie further from one edge or both than is given, and one just inside the true gap may be missed."], "on_the_method": {"known_error": "Twenty donors' levels were 0.13 eV from measured ones on average, but the eight deeper than 0.1 eV were 0.3 off and the worst 1.2."}}, "run_times": {"this_property": ["Our DFT code, r²SCAN single point (52 atoms, 3×3×3 k-mesh): 24 s on 4 vCPUs (AMD EPYC).", "Our DFT code, HSE06 single point (52 atoms, 2×2×2 k-mesh): 1.7 min on 16 vCPUs (AMD EPYC).", "Our DFT code, r²SCAN single point with band energies (52 atoms, 3×3×3 k-mesh, bands at 4 k-points): 11 s on 16 vCPUs (AMD EPYC).", "Our DFT code, r²SCAN DFPT Γ-point phonons, permittivity and Born charges with their ground state (52 atoms, 3×3×3 k-mesh, further k-points of its own for the field's response): 2.6 min on 16 vCPUs (AMD EPYC).", "pydefect, finite-size charge corrections, 23 runs: 2 to 3 s each on 4 vCPUs (AMD EPYC), summing to 56 s.", "Its runs, timed or not, include those on the perfect crystal, and the semilocal search for the defect's structures."]}}